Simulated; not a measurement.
{"formula": "KNa2UBr6", "space_group": "R3", "property": "orbital make-up of the electronic states", "method": {"name": "r²SCAN+U (U = 1 eV on uranium), with Löwdin's projections of the states", "program": "dft", "known_error": "We haven't tested it with a U on an f shell, and without a U another choice of orbitals often changes a share by 10 to 60% of itself, and typically moves a centre by 0.1 eV, or by 0.3 for an early metal's d and 0.7 for a metal's p."}, "notes": ["The DFT code projects the states on free atoms' orbitals, made orthogonal by Löwdin's method, and our own script averages over energy, so counts and shares are approximate.", "A shell's centre is the mean energy of the middle 80% of its filled states, over all its element's atoms, and its marks are the means around their 10% and 90% points. Its count includes its share of the bonds, so a formally empty shell has one too.", "Energies are from the valence-band top, and states are counted down to −12 eV, or −17 for K 3p, U 6d and Br 4p. A shell may have gaps between its marks, so its centre is a mean and needn't be a level. Weight in a distant band can pull a mark far out, and the centre too.", "The U lowers the filled states of the shell that it acts on and raises the empty ones, so these figures depend on its size.", "In reality the 5f states of U are much changed by spin–orbit coupling and by correlation, which are left out, so their figures are only a rough guide.", "The shares of the highest filled and the lowest empty state are means over any states that are degenerate with them. Those within 0.3 eV can differ, since a flatter band nearby can outweigh that state.", "The rest of the states lies in shells that aren't named, such as most elements' outer s, or in no orbital, as between the atoms. Most metals' empty p shells aren't projected on, so their neighbours' counts and shares take in part of that weight.", "The d shell of U is wide enough to take in part of the neighbours' states, so its weight in the filled states can be too high.", "These states are calculated without spin–orbit coupling, which would split Br 4p.", "The remaining notes are on the crystal's structure and ground state.", "The ground state's moments on uranium are the spins alone, without the orbital moments that spin–orbit coupling brings. The real moments on uranium, and their order, may be quite different, or they may vanish.", "In our tests on UO₂, CeO₂ and CeF₃, the gap in r²SCAN+U was about 1 to 3 eV too narrow (against the measured gaps in Chen and Kaltsoyannis, J. Phys. Chem. C 126, 11426, 2022; Lukens et al., Chemical Science, 2023; and Itoh et al., Journal of Luminescence, 2009).", "With spin–orbit coupling a gap in r²SCAN+U is usually too narrow, so it needn't be nearer the real one than the gap without.", "r²SCAN+U can choose the wrong magnetic order, or give one to a crystal that really has none."], "caution": "The crystal's structure or ground state is in some doubt; see the notes after the results.", "structure": {"cell": {"a": 7.606, "c": 20.628}, "sites": [["K", "3a", 0, 0, 0], ["Na", "3a", 0, 0, 0.1988], ["Na", "3a", 0, 0, 0.7102], ["U", "3a", 0, 0, 0.5154], ["Br", "9b", 0.0094, 0.3473, 0.7783], ["Br", "9b", 0.0661, 0.7138, 0.2745]], "relaxed_in": "r²SCAN+U (U = 1 eV on uranium)", "starting_structure": "a calculated one from the Alexandria database"}, "values": {"filled_shells": {"K 3p": {"electrons_per_atom": 6.0, "centre_eV": -13.97, "lower_mark_eV": -14.1, "upper_mark_eV": -13.9}, "U 6d": {"electrons_per_atom": 1.7, "centre_eV": null, "lower_mark_eV": null, "upper_mark_eV": -3.2}, "U 5f": {"electrons_per_atom": 3.2, "centre_eV": -0.07, "lower_mark_eV": -1.7, "upper_mark_eV": 0.0}, "Br 4p": {"electrons_per_atom": 5.5, "centre_eV": -3.22, "lower_mark_eV": -4.1, "upper_mark_eV": -2.6}}, "shares_within_0.3_eV_of_the_valence_band_top_percent": {"U 5f": 95, "Br 4p": 4}, "shares_within_0.3_eV_of_the_conduction_band_bottom_percent": {"U 5f": 75, "U 6d": 16, "Br 4p": 4, "the rest": 5}, "shares_of_the_highest_filled_state_percent": {"U 5f": 95, "Br 4p": 5}, "shares_of_the_lowest_empty_state_percent": {"U 5f": 63, "Br 4p": 3, "U 6d": 1, "the rest": 32}, "other_spins_edge_below_the_valence_band_top_eV": 2.44, "other_spins_edge_above_the_conduction_band_bottom_eV": 0.22, "top_and_bottom_have_opposite_spins": false}, "ground_state": {"method": "r²SCAN+U", "program": "dft", "energy_above_hull_meV_per_atom": 30, "magnetic_order": "ferromagnetic", "kind_of_order_is_decided_in_this_method": false}, "notes_on_the_results": {"notes": ["Part of U 6d lies far down, among the s bands, which pull its lower mark down to −15.4 eV, and can pull its centre too, which comes out at −5.28 eV, so neither is given as a value.", "The highest energy at which K 3p holds most of the states is −13.91 eV, and the next band begins 9.40 eV above that.", "The remaining notes are on the crystal's structure and ground state.", "The magnetic order is undecided, since the lowest states are too close to rank with confidence. The spins lie 7.6 Å or more apart and hardly couple, so they would be paramagnetic at all but the lowest temperatures.", "The electrons with a U may settle in several states, and this is the lowest that a search found in this cell."]}, "run_times": {"this_property": ["r²SCAN+U single point with density of states (10 atoms, 4×4×4 k-mesh, 9×9×9 k-mesh for the density of states, spin-polarised): 46 s on 16 vCPUs (AMD EPYC)."]}}